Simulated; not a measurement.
{"formula": "CsBi2Cl7", "space_group": "Cmmm", "property": "band gap", "method": {"name": "HSE06, without phonons or spin–orbit coupling, but for the values that name the coupling", "program": "dft", "known_error": "In our tests on 56 compounds of Tl, Pb or Bi, HSE06 without spin–orbit coupling missed the measured gap by 0.5 eV on average, and was usually too wide."}, "notes": ["The change that spin–orbit coupling makes to the gap is from HSE06 made self-consistent with it.", "In our tests on 16 gaps under 4 eV, HSE06 with the coupling was 0.2 eV narrower than measured on average, and it can be 1 eV narrower in an ionic crystal.", "Coordinates of k are in the reciprocal axes of the conventional cell."], "caution": "The crystal's structure or ground state is in some doubt; see the notes after the results.", "values": {"band_gap_eV": 2.59, "gap_type": "indirect", "valence_top_at": "zone-boundary point k = (0.5, 0.5, 0.5)", "conduction_bottom_at": "zone-boundary point k = (0, 0, 0.5)", "least_direct_gap_eV": 2.9, "least_direct_gap_at": "zone-boundary point k = (0.5, 0.5, 0.5)", "band_gap_with_spin_orbit_eV": 1.98, "least_direct_gap_with_spin_orbit_eV": 2.07}, "structure": {"cell": {"a": 8.629, "b": 13.801, "c": 5.39}, "sites": [["Cs", "2a", 0, 0, 0], ["Bi", "4j", 0, 0.2996, 0.5], ["Cl", "2c", 0.5, 0, 0.5], ["Cl", "4i", 0, 0.2826, 0], ["Cl", "8q", 0.1878, 0.137, 0.5]], "relaxed_in": "r²SCAN+rVV10", "starting_structure": "a calculated one from the Alexandria database"}, "ground_state": {"method": "r²SCAN+rVV10", "program": "dft", "energy_above_hull_meV_per_atom": 47, "band_gap_eV": 2.15, "band_gap_with_spin_orbit_eV": 1.59, "magnetic_order": "none"}, "notes_on_the_results": {"notes": ["The remaining notes are on the crystal's structure and ground state.", "The crystal lies 47 meV per atom above another structure of this formula, one built by analogy with a form of CsSm₂Cl₇, in space group Pnma."]}, "run_times": {"this_property": ["HSE06 single point with band energies, 2 runs (10 atoms): 13 s (12 k-points, bands at 2 k-points) and 21 s (45 k-points, bands at 5 k-points) on 16 vCPUs (AMD EPYC).", "HSE06+SOC single point with band energies (10 atoms, 12 k-points, bands at 2 k-points): 65 s on 16 vCPUs (AMD EPYC).", "Together these used 26 vCPU-minutes."]}}